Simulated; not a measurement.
{"formula": "Cd4SeS3", "space_group": "Pmn2_1", "property": "point defect", "of": {"defect": "In on Cd's site", "site": ["Cd", "4b", 0.2439, 0.6624, 0.9828]}, "method": {"name": "HSE06 supercell at one k-point, with the atoms held where r²SCAN+rVV10 left them after a search in PBEsol, and corrected for its size", "program": "VASP 6.6.1, with our DFT code for the band gap and the permittivities, and pydefect 0.10.1 for the correction"}, "notes": ["Charges from +1 to −1 were calculated, in a supercell of 48 atoms whose images lie 9.9 Å apart. There, at one mean-value k-point, away from Γ, VASP relaxed 14 defect structures with PBEsol, and then, with r²SCAN+rVV10, the best at each charge that the defect held. A relaxation stops, often at its first step in the second functional, once it is predicted to gain under 4 meV more in the first or 8 meV in the second, and that gain is counted. One that runs out of steps may have up to 50 meV left. The size correction (after Kumagai and Oba) uses a static permittivity of 8.8 to 9.4 by axis. Of three sites it is on the one that is lowest at a charge of +1, by 0.02 and 0.03 eV in PBEsol. Its other charges were started only there, and on another site its levels may differ.", "Only the nearest neighbours are listed, so longer bonds may be left out.", "A shallow level's depth isn't the hybrid's own, since the model takes its mass and permittivity from the study in r²SCAN.", "The remaining notes are on the crystal's structure and ground state.", "The gap in r²SCAN+rVV10 is typically 20 to 30% too narrow, by our tests."], "structure": {"cell": {"a": 8.371, "b": 7.25, "c": 6.812}, "sites": [["Cd", "2a", 0, 0.163, 0], ["Cd", "2a", 0, 0.8217, 0.4838], ["Cd", "4b", 0.2439, 0.6624, 0.9828], ["Se", "2a", 0, 0.1649, 0.6116], ["S", "2a", 0, 0.8295, 0.1113], ["S", "4b", 0.2491, 0.3342, 0.1104]], "relaxed_in": "r²SCAN+rVV10", "starting_structure": "a calculated one from the Alexandria database"}, "values": {"host_band_gap_eV": 2.04, "stable_charges": [1, 0], "transition_levels": [{"charges": "+1/0", "above_valence_band_eV": 2.02, "below_conduction_band_eV": 0.03, "kind": "shallow donor"}]}, "ground_state": {"method": "r²SCAN+rVV10", "program": "our DFT code", "energy_above_hull_meV_per_atom": 2, "magnetic_order": "none"}, "notes_on_the_results": {"notes": ["VASP then ran HSE06 on two of the defect's structures and on the perfect cell, with the atoms held. Those are the states that were stable in r²SCAN or might become so, and the hybrid hasn't tested any other charge. The valence-band top is the perfect cell's highest level, moved by r²SCAN's step from its k-point to the true top, and the gap of 2.0 eV is HSE06's by our DFT code.", "As the Fermi level rises through the gap, the defect's charge goes from +1 to 0. (+1/0) is shallow: no deeper state of its electron was found, and a hydrogen-like model with a calculated band mass of 0.15 free-electron masses binds it by roughly 0.025 eV. No negative state was found to be stable in the gap.", "Counting from the valence-band top, the study from r²SCAN+rVV10's energies, in the same gap, has (+1/0) shallow, about 0.025 eV from the conduction-band bottom by a hydrogen-like model.", "At a charge of +1, it has 3 S at 2.47 Å and 1 Se at 2.57 Å, where Cd had 3 S at 2.53 Å and 1 Se at 2.63 Å."], "on_the_method": {"known_error": "Twenty donors' levels were 0.13 eV from measured ones on average, but the eight deeper than 0.1 eV were 0.3 off and the worst 1.2."}}, "run_times": {"this_property": ["Our DFT code, r²SCAN single point, 2 runs (16 atoms): 15 s (24 k-points) and 40 s (96 k-points) on 4 vCPUs (AMD EPYC).", "Our DFT code, r²SCAN single point with band energies (16 atoms, 24 k-points, bands at 72 k-points): 18 s on 16 vCPUs (AMD EPYC).", "Our DFT code, r²SCAN single point with band energies (16 atoms, 24 k-points, bands at 5 k-points): 21 s on 4 vCPUs (AMD EPYC).", "Our DFT code, HSE06 single point (16 atoms, 36 k-points): 2.8 min on 16 vCPUs (AMD EPYC).", "Our DFT code, r²SCAN single point with band energies (16 atoms, 54 k-points, bands at 4 k-points): 33 s on 4 vCPUs (Intel Xeon Platinum 8259CL).", "Our DFT code, r²SCAN DFPT Γ-point phonons, permittivity and Born charges with their ground state (16 atoms, 36 k-points, 100-point k-mesh for the density and further k-points of its own for the field's response): 7.2 min on 4 vCPUs (Intel Xeon 6975P-C).", "pydefect, finite-size charge corrections, 20 runs: 2 to 4 s each on 4 vCPUs, summing to 51 s.", "Its runs, timed or not, include those on the perfect crystal, and the semilocal search for the defect's structures."]}}